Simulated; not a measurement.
{"formula": "Se", "space_group": "P3_121", "property": "vacancy", "of": {"defect": "Se vacancy", "charge": 0}, "method": {"name": "r²SCAN+rVV10 supercell, relaxed in a fixed cell", "program": "dft", "known_error": "In 25 pure metals the vacancy's energy was 0.3 eV from the measured one on average and up to 1.1 eV off, and five vacancies other than O's in compounds with a gap were 0.2 to 1.1 eV too low; no alloy or metallic compound was checked, and of magnetic compounds only two oxides, whose O vacancies were 0.3 and 0.9 eV too high."}, "notes": ["It is in a supercell of 72 atoms that repeats every 10.1 Å.", "Only the neutral defect was calculated, though in a crystal with a gap a charged one may cost less."], "caution": "The crystal's structure or ground state is in some doubt; see the notes after the results.", "structure": {"cell": {"a": 4.299, "c": 5.036}, "sites": [["Se", "3a", 0.2282, 0, "1/3"]], "relaxed_in": "r²SCAN+rVV10", "starting_structure": "a measured one from the Crystallography Open Database"}, "values": {"formation_energy_with_its_atom_put_in_its_element_eV": 1.38, "the_same_with_no_atom_moved_eV": 1.65, "element_as": "trigonal Se (space group P3_121)", "change_of_net_moment_muB": 0.0}, "ground_state": {"method": "r²SCAN+rVV10", "program": "dft", "energy_above_hull_meV_per_atom": 0, "magnetic_order": "none"}, "notes_on_the_results": {"notes": ["Relaxing moves the nearest atoms: 2 Se by 0.27 Å inwards on average. The only distance that shortens by 0.4 Å or more, to under 3.6 Å, is Se–Se, from 3.76 to 3.28 Å.", "The crystal's gap in r²SCAN+rVV10 is 1.07 eV, and the vacancy leaves 2.0 empty states in it, about 0.3 eV above the valence band.", "A learned potential (PET-OMat) gave DFT its first guess, and found no other low minimum by pushing the atoms around this vacancy.", "The remaining notes are on the crystal's structure and ground state.", "At its size, the gap in r²SCAN+rVV10 is typically 20 to 40% too narrow, by our tests, and can be under half the real one."]}, "run_times": {"this_property": ["The learned potential PET-OMat, relaxations of a supercell with a vacancy (71 atoms, 1 defect position): 61 s on 16 vCPUs (AMD EPYC).", "r²SCAN+rVV10 relaxation in a fixed cell, 2 runs (2×2×2 k-mesh): 72 s (72 atoms, 6 steps) and 1.9 min (71 atoms, 7 steps) on 16 vCPUs (AMD EPYC).", "r²SCAN+rVV10 single point, 4 runs (71 atoms): from 44 s (2×2×2 k-mesh) to 1.8 min (2×2×2 k-mesh, spin-polarised) on 16 vCPUs (AMD EPYC), summing to 5.0 min.", "r²SCAN+rVV10 single point, 2 runs (3 atoms): 6 s (288 k-points) and 6 s (192 k-points) on 4 vCPUs (AMD EPYC).", "Together these used 2.4 vCPU-hours.", "Its runs, timed or not, include those on the perfect crystal, but not any shared ones behind its element's energy."]}}